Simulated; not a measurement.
{"formula": "Rh3Pb2Se2", "space_group": "R-3m", "property": "phonon-limited electrical resistivity", "method": {"name": "Harmonic phonons and their coupling to the electrons by linear response in r²SCAN, without spin–orbit coupling, and then the Boltzmann equation, whose result our own script scales to the converged plasma energy", "program": "dft", "known_error": "In our tests it gave 0.35 to 1.6 times the measured resistivities of 37 compounds, and typically 0.85 times."}, "notes": ["The mesh of phonons stands for a supercell 12 Å wide. The electrons' smearing of 0.4 eV, with which the phonons were calculated, can hide a weak charge-density wave. For the sums over the Fermi surface, the phonons and their coupling were interpolated onto a much denser mesh.", "The resistivity that is given without an axis is the inverse of the conductivity's mean over directions, the mean free path is a mean too, and the plasma energy a root mean square.", "Spin–orbit coupling is left out, which may matter with Pb.", "In our tests on 20 superconductors, λ in r²SCAN was typically 1.5 times the value inferred from experiment."], "values": {"resistivity_300K_microohm_cm": 87, "resistivity_by_axis_300K_microohm_cm": {"a": 79, "c": 110}, "resistivity_rise_300K_percent_per_K": 0.35, "resistivity_77K_microohm_cm": 18, "resistivity_of_8nm_wire_along_best_of_three_axes_300K_microohm_cm": 110, "current_weighted_mean_free_path_300K_nm": 3.3, "drude_lifetime_300K_fs": 8.3, "electronic_thermal_conductivity_by_wiedemann_franz_300K_W_per_m_K": 8.5, "plasma_energy_eV": 2.6, "plasma_energy_by_axis_eV": {"a": 2.7, "c": 2.4}, "root_mean_square_fermi_speed_1e6_m_per_s": 0.35, "states_of_both_spins_at_fermi_level_per_eV_per_atom": 0.41, "electron_phonon_coupling_lambda": 0.48, "transport_electron_phonon_coupling": 0.53, "phonon_energy_below_which_half_of_the_transport_coupling_lies_meV": 8.2, "phonon_energy_below_which_half_of_the_resistivity_at_77K_lies_meV": 7.7}, "structure": {"cell": {"a": 5.766, "c": 14.632}, "sites": [["Rh", "9d", 0.5, 0, 0.5], ["Pb", "3a", 0, 0, 0], ["Pb", "3b", 0, 0, 0.5], ["Se", "6c", 0, 0, 0.2872]], "relaxed_in": "r²SCAN", "starting_structure": "a calculated one from the Materials Project"}, "ground_state": {"method": "r²SCAN", "program": "dft", "energy_above_hull_meV_per_atom": 0, "magnetic_order": "none"}, "notes_on_the_results": {"notes": ["In μΩ cm, the resistivity is 1207 times the transport coupling, λ_tr, over the square of the plasma energy in eV, times 0.98 for how fully 300 K excites the phonons, and times 0.95 for the rest: the current favours the states that scatter least, and the bands change within kT of the Fermi level. The rise with temperature and the value at 77 K are by Ziman's formula, which at 77 K lay 10 to 80% above the full Boltzmann equation in our tests.", "The wire is a square one along a, the best of three directions at right angles, whose walls scatter every electron diffusely. Wires in other directions may differ: in our two tests on cubic metals, they gave up to 7% more in NiAl, and about twice as much in ReO₃.", "The mean free path isn't scaled to the converged plasma energy, and its convergence with the mesh for the Fermi surface wasn't checked. With an eighth of the points on the mesh for the Fermi surface, the resistivity comes out 2% lower, and changes by up to 2% along single directions, and the wire's differs by 2%. The full mesh's density of states is within 3% of the converged one. The phonons' own mesh wasn't refined."]}, "run_times": {"this_property": ["r²SCAN single point, 2 runs (7 atoms): 6 s (4×4×4 k-mesh) and 12 s (9×9×9 k-mesh) on 4 vCPUs (AMD EPYC).", "r²SCAN relaxation (7 atoms, 320 k-points, 2 steps): 14 s on 4 vCPUs (AMD EPYC).", "r²SCAN DFPT electron–phonon coupling with its ground state, Boltzmann resistivity and Eliashberg equations (7 atoms, 6×6×6 k-mesh, 2×2×2 q-mesh, 14×14×14 fine k- and q-mesh): 10 min on 60 vCPUs (Intel Xeon).", "Together these used 10 vCPU-hours."]}}